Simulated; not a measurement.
{"formula": "YWB4", "space_group": "Pbam", "property": "band gap under pressure", "method": {"name": "r²SCAN, from cells of slightly less and more volume with the shape and atoms relaxed, at 0 K", "program": "dft", "known_error": "In our tests of r²SCAN on nine mostly stiff crystals without moments, the gap's dE/d ln V was on average 1.0 eV from the measured one and its dE/dP 7 meV per GPa, though a soft crystal's error per GPa can be many times that."}, "notes": ["The slopes leave out spin–orbit coupling, which can change them.", "The remaining notes are on the crystal's structure and ground state.", "In an intermetallic compound, boride, carbide or silicide of a transition metal, the gap in r²SCAN can be too wide as well as too narrow."], "caution": "Some of these results are doubtful; see the notes after them.", "structure": {"cell": {"a": 6.03, "b": 11.653, "c": 3.62}, "sites": [["Y", "4g", 0.1272, 0.1494, 0], ["W", "4g", 0.1297, 0.4161, 0], ["B", "4h", 0.024, 0.693, 0.5], ["B", "4h", 0.1136, 0.5472, 0.5], ["B", "4h", 0.1341, 0.9681, 0.5], ["B", "4h", 0.214, 0.8139, 0.5]], "relaxed_in": "r²SCAN", "starting_structure": "a calculated one from the Materials Project"}, "values": {"gap_slope_with_pressure_meV_per_GPa": -5.8, "gap_slope_with_log_volume_eV": 1.33, "least_direct_gap_slope_with_log_volume_eV": 0.69, "hydrostatic_bulk_modulus_GPa": 228}, "ground_state": {"method": "r²SCAN", "program": "dft", "energy_above_hull_meV_per_atom": 0, "band_gap_eV": 0.29, "band_gap_with_spin_orbit_eV": 0.3, "magnetic_order": "none"}, "notes_on_the_results": {"notes": ["With 1% less and more volume (steps of 0.01 in ln V), and the shape and atoms relaxed, the pressure changes by +2.33 and −2.24 GPa, which is a bulk modulus of 228 GPa. Each 1% of volume changes a by 0.33%, b by 0.32% and c by 0.35%.", "The r²SCAN gap changes by −13 meV when squeezed and by +13 meV when stretched, so dE/d ln V is 1.33 eV and dE/dP is −5.8 meV per GPa.", "The least direct gap changes by −7 meV when squeezed and by +7 meV when stretched, so its dE/d ln V is 0.69 eV and its dE/dP is −3.0 meV per GPa.", "A slope of under 1 eV in the volume is within the method's error, so even its sign is unsure."]}, "run_times": {"this_property": ["r²SCAN relaxation in a fixed cell, 6 runs (24 atoms, 162 k-points): from 8 s (1 step) to 19 s (4 steps) on 16 vCPUs (AMD EPYC), summing to 80 s.", "r²SCAN single point with band energies, 3 runs (24 atoms, 135 k-points, bands at 130 k-points): 12 to 16 s each on 16 vCPUs (AMD EPYC), summing to 43 s.", "Together these used 33 vCPU-minutes."]}}